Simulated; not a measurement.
{"formula": "Ba4HfTi3O12", "space_group": "I4mm", "property": "spontaneous polarisation and its reversal", "method": {"name": "r²SCAN, by the Berry phase along a path from a relaxed non-polar structure, at 0 K", "program": "The DFT code, with our own scripts for that structure, the path, the branch and the barrier", "known_error": "In our tests on 22 ferroelectric phases, the polarisation at 0 K was typically 28% from the one measured at finite temperature and usually too high, by half or more in all five with barriers under 5 meV per atom. At worst it was 6.6 times the measured one in SrBi₂Ta₂O₉ and 3.5 times in Sn₂P₂S₆, or 1.9 and 2.3 times other published values, which we took up only after seeing those misses. No measurement tests the barrier or the field."}, "notes": ["The polarisation is the change from the reference, a non-polar structure halfway to the reversed crystal, on the one branch that the Berry phase follows over 5 points of a path from there to the crystal, which are interpolated and not relaxed. It is the charge that this route carries, and one that moves other atoms, or turns whole molecules, can give another size or the opposite sign.", "The reference was relaxed with its symmetry held, and is given with its own axes, origin and order of sites.", "The shifts of the crystal's sites run from the reference to the crystal, and are measured from the mean of the O atoms.", "The reference is the top of the path. Another route could be easier.", "The ideal field comes from the path's steepest slope of the energy against the polarisation, with the whole crystal turning over at once. Real crystals switch at far lower fields, by moving the walls between domains, if they don't break down first.", "The values leave out spin–orbit coupling.", "The remaining notes are on the crystal's structure and ground state.", "The gap in r²SCAN is typically 20 to 30% too narrow, by our tests."], "caution": "Some of these results are doubtful; see the notes after them.", "values": {"spontaneous_polarisation_μC_per_cm2": 23.2, "switching_barrier_upper_bound_meV_per_atom": 5.2, "polar_well_depth_upper_bound_meV_per_atom": 5.2, "ideal_switching_field_upper_bound_MV_per_cm": 4.2, "its_components_along_the_axes_μC_per_cm2": {"c": -23.2}, "quanta_between_branches_μC_per_cm2": {"c": 49.3}, "shifts_along_the_polarisation_Å": {"Ba": 0.07, "Hf": 0.05, "Ti1": 0.06, "Ti2": 0.17, "O1": 0.01, "O2": 0.02, "O3": -0.06, "O4": 0.02, "O5": 0.0}, "reference_band_gap_eV": 2.46, "reference_energy_above_the_crystal_meV_per_atom": 5.2, "reference_structure": {"space_group": "Im-3m", "cell": {"a": 8.08}, "sites": [["Ba", "8c", 0.25, 0.25, 0.25], ["Hf", "2a", 0, 0, 0], ["Ti", "6b", 0, 0.5, 0.5], ["O", "12d", 0.25, 0, 0.5], ["O", "12e", 0.2572, 0, 0]]}}, "structure": {"cell": {"a": 8.061, "c": 8.185}, "sites": [["Ba", "8c", 0.2493, 0.2493, 0], ["Hf", "2a", 0, 0, 0.2527], ["Ti", "2a", 0, 0, 0.7507], ["Ti", "4b", 0, 0.5, 0.2377], ["O", "2a", 0, 0, 0.0001], ["O", "2a", 0, 0, 0.5129], ["O", "4b", 0, 0.5, 0.0154], ["O", "8d", 0.2496, 0, 0.7557], ["O", "8d", 0.2574, 0, 0.2584]], "relaxed_in": "r²SCAN", "starting_structure": "an ordered model of a disordered alloy, made by putting other elements into a structure from the Materials Project or the Crystallography Open Database and relaxing it with the learned potential PET-OMat"}, "ground_state": {"method": "r²SCAN", "program": "dft", "energy_above_hull_meV_per_atom": 8, "magnetic_order": "none"}, "notes_on_the_results": {"notes": ["The path has a gap at every point that was calculated.", "The search went on to far references, which take a large shear, or a shift of over 1.2 Å for some atom or 0.56 Å as a root mean square, but any that DFT was given couldn't be relaxed, or changed too far as it relaxed."]}, "run_times": {"this_property": ["r²SCAN relaxation (20 atoms, 32 k-points, 6 steps): 18 s on 4 vCPUs (AMD EPYC).", "r²SCAN relaxation, 4 runs (20 atoms): from 7 s (32 k-points, 2 steps) to 29 s (32 k-points, 25 steps) on 16 vCPUs (AMD EPYC), summing to 65 s.", "r²SCAN single point, 2 runs (20 atoms): 11 s (6×6×6 k-mesh) and 23 s (160 k-points) on 4 vCPUs (AMD EPYC).", "r²SCAN single point (20 atoms, 128 k-points): 11 s on 16 vCPUs (AMD EPYC).", "r²SCAN single point with band energies, 2 runs (20 atoms, 32 k-points): 9 s (bands at 4 k-points) and 12 s (bands at 19 k-points) on 4 vCPUs (AMD EPYC).", "r²SCAN single point with Berry-phase polarisation, 5 runs (20 atoms, 5×5×5 k-mesh): 41 to 67 s each on 4 vCPUs (AMD EPYC), summing to 5.1 min.", "The learned potential PET-OMat, screening of polarisation-switching paths (20 atoms, 2 paths): 25 s on 4 vCPUs (Intel Xeon).", "Together these used 47 vCPU-minutes."]}}